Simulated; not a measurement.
{"formula": "Sr2PdTiO6", "space_group": "Fm-3m", "property": "spin–orbit splittings at the band edges", "method": {"name": "r²SCAN with spin–orbit coupling", "program": "dft", "known_error": "In our tests on 11 semiconductors with no atom heavier than tellurium, r²SCAN's split-off energies were typically 5% under the measured ones (in Carrier and Wei, arXiv:cond-mat/0403409), while its gaps are usually too narrow, and its spin splittings have had only one test against measurement (Sakano et al., arXiv:1205.3005)."}, "notes": ["The bands, and so the gap, were made self-consistent with spin–orbit coupling, with no atom moved.", "The crystal has an inversion, which with time reversal keeps every level twofold, so no band's spins are split.", "The remaining notes are on the crystal's structure and ground state.", "In our tests on compounds of Rh, Ir, Pd, Pt or Au with oxygen or a halogen, the gap in r²SCAN was typically 30 to 50% narrower than HSE06's, which may itself be too wide."], "values": {"r²SCAN_gap_without_the_coupling_eV": 1.1, "r²SCAN_gap_with_the_coupling_eV": 1.06, "valence_top_at": "X", "conduction_bottom_at": "Γ", "valence_spin_splitting_meV": 0, "valence_spin_splitting_coefficient_α_eV_Å": 0, "conduction_spin_splitting_meV": 0, "conduction_spin_splitting_coefficient_α_eV_Å": 0}, "structure": {"cell": {"a": 7.827}, "sites": [["Sr", "8c", 0.25, 0.25, 0.25], ["Pd", "4a", 0, 0, 0], ["Ti", "4b", 0.5, 0.5, 0.5], ["O", "24e", 0.2525, 0, 0]], "relaxed_in": "r²SCAN", "starting_structure": "a calculated one from the Alexandria database"}, "ground_state": {"method": "r²SCAN", "program": "dft", "energy_above_hull_meV_per_atom": 9, "magnetic_order": "none"}, "notes_on_the_results": {"notes": ["Without the coupling, neither edge is a threefold level that lies clear of the other bands, so no split-off energy is given.", "The remaining notes are on the crystal's structure and ground state.", "Another structure of this formula, one built by analogy with a form of Sr₂CePdO₆, in space group P2_1/c, lies 5 meV per atom below the crystal."]}, "run_times": {"this_property": ["r²SCAN+SOC single point with band energies (10 atoms, 4×4×4 k-mesh, with a search for the band edges over many further k-points): 6 s on 16 vCPUs (AMD EPYC)."]}}